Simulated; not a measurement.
{"formula": "VFe14Ir", "space_group": "Cmmm", "property": "magnetocrystalline anisotropy and orbital moments", "method": {"name": "r²SCAN with spin–orbit coupling, in the projected form, by second variation, summed by tetrahedra, without the spins' canting", "program": "dft", "known_error": "On 20 ferromagnetic metals in our tests, given their measured structures and orders, it had the measured easy direction for 16 and the anisotropy constant within a factor of two for 10, but another order can reverse its sign. r²SCAN has no unique form for spins that can tilt. On 60 random magnets with small cells, in the DFT code but with smearing, older PAW data and coarser k-meshes, the spin–orbit part in its multicollinear form, which we trust less, differed from the projected form's by a median of 21%, and had the other sign for 6."}, "notes": ["In the calculated order, spins are parallel out to 2.48 Å, and opposed in all of the Fe3–V pairs at 2.51 Å and in none of the Fe5–Fe6 pairs at 2.51 Å. An element's sites are numbered as they come in the structure. The real crystal's pattern can be another.", "The anisotropy field is 2K/M, the magnetic hardness is √(K/μ₀M²), and the bound on the energy product is for a coercivity as large as that field.", "With so heavy an element, second variation can be a third off a self-consistent result.", "The anisotropy is for 0 K, and includes the dipolar energy. We haven't tested the orbital moments against measurements.", "The remaining notes are on the crystal's structure and ground state.", "r²SCAN can give a metal moments that are too large, or that the real one lacks, and can choose the wrong order."], "values": {"anisotropy_constant_MJ_per_m3": 0.5, "anisotropy_energy_meV_per_magnetic_atom": 0.04, "easy_axis": "b", "hard_axis": "c", "direction_is_clear_of_the_k_point_error": true, "anisotropy_field_T": 0.59, "magnetic_hardness_parameter": 0.37, "bound_on_the_energy_product_kJ_per_m3": 721, "spin_magnetisation_T": 2.12, "orbital_moments_μB": {"spins along b": {"V": -0.017, "Fe1": 0.052, "Fe2": 0.054, "Fe3": 0.053, "Fe4": 0.049, "Fe5": 0.051, "Fe6": 0.064, "Ir": 0.062}, "spins along a": {"V": -0.035, "Fe1": 0.048, "Fe2": 0.052, "Fe3": 0.069, "Fe4": 0.054, "Fe5": 0.054, "Fe6": 0.06, "Ir": 0.056}}}, "structure": {"cell": {"a": 5.764, "b": 8.218, "c": 8.135}, "sites": [["V", "2a", 0, 0, 0], ["Fe", "2c", 0.5, 0, 0.5], ["Fe", "2d", 0, 0, 0.5], ["Fe", "4e", 0.25, 0.25, 0], ["Fe", "4f", 0.25, 0.25, 0.5], ["Fe", "8n", 0, 0.2508, 0.2524], ["Fe", "8o", 0.2477, 0, 0.2562], ["Ir", "2b", 0.5, 0, 0]], "relaxed_in": "r²SCAN", "starting_structure": "a calculated one from the Alexandria database"}, "ground_state": {"method": "r²SCAN", "program": "dft", "energy_above_hull_meV_per_atom": 0, "magnetic_order": "ferrimagnetic"}, "notes_on_the_results": {"notes": ["Spin–orbit coupling is added to the collinear state by second variation. In r²SCAN the spin moments within atomic spheres are V −1.94, Fe1 2.81, Fe2 2.75, Fe3 2.75, Fe4 2.81, Fe5 2.76, Fe6 2.78, Ir 0.67 μB. The magnetic atoms are taken to be those of V, Fe1, Fe2, Fe3, Fe4, Fe5 and Fe6.", "The easiest direction is b. Spins along a cost 0.0400 meV per magnetic atom more, and along c, the hardest, 0.0598. The barrier between the first two is K = 0.50 MJ/m³, to within about 0.04 from the k-points and how they are summed.", "In meV per magnetic atom, the energy along a less that along b is made of +0.0395 from spin–orbit coupling in second variation with smearing, +0.0071 from removing the smearing and −0.0065 from the dipolar fields between the atoms (without a sample's shape). Half the change in each element's spin–orbit energy is V −0.0056, Fe −0.0364, Ir +0.0782. That splits what two elements cause together equally between them, and would add up to the first part if second order were exact.", "Orbital moments are means over a site's atoms, projected on orthogonalised (Löwdin) atomic orbitals, in second variation, and positive where parallel to the atom's spin.", "The dipolar part is summed over the spin density of the run without spin–orbit coupling. It leaves out each atom's field on itself, taking an atom to be all the points that lie nearest to it. With touching spheres as the atoms, it would be −0.006 meV per magnetic atom, in place of −0.007.", "In its projected form, r²SCAN sees the spin density only along the direction that is being tested, so a tilt of the spins away from that direction has no exchange field. Symmetry lets the spins cant when they lie along some of these directions. The projected form leaves out the energy of that canting, which can exceed the whole anisotropy, and reverse its sign.", "The finest k-mesh has 6,912 points. The directions' energies are summed on it by tetrahedra, which have no smearing but converge more slowly with the k-mesh. The density, the spin and orbital moments and the elements' shares have a Gaussian smearing of 0.1 eV. The PAW data and the cutoff, of 627 eV, are the defaults of the DFT code."]}, "run_times": {"this_property": ["r²SCAN single point (16 atoms, 256 k-points, spin-polarised): 38 s on 8 vCPUs (Intel Xeon).", "NumPy and SciPy, dipolar sum over the spin density: 6 s on 8 vCPUs (Intel Xeon).", "r²SCAN single point with force-theorem magnetic anisotropy, continued from the converged state, 2 runs (16 atoms, 256 k-points, spin-polarised): 8.8 min (2,048-point k-mesh for the non-self-consistent bands) and 20 min (6,912-point k-mesh for the non-self-consistent bands) on 8 vCPUs (Intel Xeon).", "Together these used 4.0 vCPU-hours."]}}